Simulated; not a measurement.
{"formula": "HfRuIrAl", "space_group": "F-43m", "property": "piezoelectric response", "method": {"name": "r²SCAN, from the Berry phases and stresses of strained cells, the Born charges and the vibrations at Γ, at 0 K", "program": "dft", "known_error": "In our tests of r²SCAN on three crystals like wurtzite, d₃₃ was 2 to 20% from the measured one, and a soft crystal's coefficients, or those whose electrons' and atoms' parts largely cancel, can be much further off."}, "notes": ["The values leave out spin–orbit coupling.", "The remaining notes are on the crystal's structure and ground state.", "The ground state's two gaps alone don't show whether spin–orbit coupling has inverted the bands.", "In an intermetallic compound, boride, carbide or silicide of a transition metal, the gap in r²SCAN can be too wide as well as too narrow."], "caution": "Some of these results are doubtful; see the notes after them.", "values": {"largest_longitudinal_e_C_per_m2": null, "largest_longitudinal_d_pC_per_N": null, "largest_shear_d_pC_per_N": null, "size_of_hydrostatic_d_pC_per_N": null, "largest_longitudinal_g_mV_m_per_N": null, "largest_thickness_coupling_k2_percent": null, "largest_shear_thickness_coupling_k2_percent": null, "largest_clamped_film_e31f_C_per_m2": null, "largest_harvesting_figure_GPa": null, "e_C_per_m2": null, "d_pC_per_N": null}, "structure": {"cell": {"a": 6.249}, "sites": [["Hf", "4a", 0, 0, 0], ["Ru", "4c", 0.25, 0.25, 0.25], ["Ir", "4d", 0.75, 0.75, 0.75], ["Al", "4b", 0.5, 0.5, 0.5]], "relaxed_in": "r²SCAN", "starting_structure": "a calculated one from the Alexandria database"}, "ground_state": {"method": "r²SCAN", "program": "dft", "energy_above_hull_meV_per_atom": 0, "magnetic_order": "none"}, "notes_on_the_results": {"notes": ["No reliable coefficients were found. A strained cell's Berry phase couldn't be found, as happens where a gap nearly closes.", "Its numbers would have been too unsure to count in any case. In r²SCAN the least direct gap is only 0.23 eV, under our limit of 0.3 eV, below which the response to a field may not be converged."]}, "run_times": {"this_property": ["r²SCAN DFPT Γ-point phonons, permittivity and Born charges with their ground state (4 atoms, 9×9×9 k-mesh, 22×22×22 k-mesh for the density and further k-points of its own for the field's response): 77 s on 4 vCPUs (AMD EPYC).", "r²SCAN single point with Berry-phase polarisation (4 atoms, 10×10×10 k-mesh): 9 s on 4 vCPUs (AMD EPYC).", "r²SCAN single point with Berry-phase polarisation, stopped by an error, 2 runs (4 atoms, 10×10×10 k-mesh): 10 to 12 s each on 16 vCPUs (AMD EPYC).", "Together these used 12 vCPU-minutes."]}}